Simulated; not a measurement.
{"formula": "SrAu2Ge", "space_group": "Cmcm", "property": "relaxed structure and formation energy", "method": {"name": "r²SCAN", "program": "dft", "known_error": "On alloys and other crystals with few anions or none in our tests, it missed measured formation enthalpies by 0.05 eV per atom and volumes by 1.5% on average. Its competing phases and elements may have used any of our builds. Put on one zero, their energies agreed within 0.13 meV per atom in nine of ten, but about one magnetic run in fifty ended in another state."}, "notes": ["A learned potential took the relaxation's first steps, and DFT finished it. No distortion of lower symmetry was looked for, except any that an order of spins or orbitals brings, so the crystal may be unstable against one.", "The values with spin–orbit coupling rest on a further run, with no atom moved. All the others leave it out.", "The hull is built from a list of measured and predicted phases of these elements, in the same method. Most of those were relaxed by a learned potential and then loosely by DFT, which in a few left the potential's cell as it was.", "In our tests the cohesive energies of 22 transition metals missed by 0.4 eV per atom on average, and a compound carries its elements' errors in proportion.", "The states at the Fermi level are averaged over about 0.1 eV.", "The formation energy is relative to fcc Sr (ferromagnetic in r²SCAN, unlike the real metal; the moments lower that metal by about 8 meV per Sr atom), fcc Au and diamond Ge.", "Our list of phases has no other structure of this formula, so none was compared."], "structure": {"cell": {"a": 4.522, "b": 10.77, "c": 7.213}, "sites": [["Sr", "4c", 0, 0.0611, 0.25], ["Au", "8f", 0, 0.3594, 0.0545], ["Ge", "4c", 0, 0.7713, 0.25]], "relaxed_in": "r²SCAN", "before_relaxation": {"source": "a calculated one from the Alexandria database", "space_group": "Cmcm", "cell": {"a": 4.548, "b": 10.814, "c": 7.354}, "sites": [["Sr", "4c", 0, 0.0606, 0.25], ["Au", "8f", 0, 0.3599, 0.0549], ["Ge", "4c", 0, 0.7702, 0.25]]}}, "values": {"formation_energy_eV_per_atom": -0.551, "energy_above_hull_meV_per_atom": 78, "cohesive_energy_eV_per_atom": 3.68, "band_gap_eV": 0.0, "states_at_fermi_level_per_eV_per_atom": 0.35, "unenhanced_sommerfeld_coefficient_mJ_per_K2_per_mol_of_atoms": 0.82, "density_g_per_cm3": 10.48, "volume_Å3_per_atom": 21.96, "magnetic_order": "none", "formation_energy_with_spin_orbit_eV_per_atom": -0.556, "band_gap_with_spin_orbit_eV": 0.0, "states_at_fermi_level_with_spin_orbit_per_eV_per_atom": 0.35, "dimensions_of_bonding": 3, "is_polar": false, "nearest_neighbours_Å": {"Au–Ge": 2.61, "Sr–Ge": 3.12}, "neighbours": {"Sr": "3 Ge (1 at 3.12 and 2 at 3.20 Å), 10 Au (4 at 3.27, 4 at 3.44 and 2 at 3.51 Å) and 2 Sr at 3.84 Å", "Au": "3 Ge (1 at 2.61 and 2 at 2.83 Å), 4 Au (1 at 2.82, 1 at 3.13 and 2 at 3.36 Å) and 5 Sr (2 at 3.27, 2 at 3.44 and 1 at 3.51 Å)", "Ge": "6 Au (2 at 2.61 and 4 at 2.83 Å) and 3 Sr (1 at 3.12 and 2 at 3.20 Å)"}, "lowest_mixture_of_other_formulas": [{"formula": "SrAu3Ge", "space_group": "P4/nmm", "share_of_atoms": 0.625, "formation_energy_eV_per_atom": -0.554, "structure_is_from": "the Materials Project"}, {"formula": "SrAuGe", "space_group": "Imm2", "share_of_atoms": 0.375, "formation_energy_eV_per_atom": -0.752, "structure_is_from": "our own calculations"}], "energy_above_that_mixture_meV_per_atom": 78}, "notes_on_the_results": {"notes": ["No lower state came from starting with parallel or opposed spins."]}, "run_times": {"relaxation_and_ground_state": ["The learned potential PET-MAD, first guess at the structure, which DFT may not use (8 atoms): 17 s on 4 vCPUs (AMD EPYC).", "r²SCAN single point, 7 runs (8 atoms): from 8 s (192 k-points, light settings) to 26 s (192 k-points, spin-polarised, light settings) on 4 vCPUs (AMD EPYC), summing to 1.9 min.", "r²SCAN single point, 4 runs (16 atoms, 96 k-points, spin-polarised, light settings): 13 to 17 s each on 16 vCPUs (AMD EPYC), summing to 62 s.", "r²SCAN relaxation, 2 runs (8 atoms): 10 s (540 k-points, 4 steps) and 12 s (240 k-points, 6 steps) on 16 vCPUs (AMD EPYC).", "r²SCAN single point with band energies (8 atoms, 300 k-points, bands at 244 k-points): 14 s on 16 vCPUs (AMD EPYC).", "r²SCAN single point with density of states (8 atoms, 108 k-points, 864-point k-mesh for the density of states): 24 s on 4 vCPUs (AMD EPYC).", "r²SCAN+SOC single point with density of states (8 atoms, 108 k-points, 864-point k-mesh for the density of states): 24 s on 16 vCPUs (AMD EPYC).", "Together these used 43 vCPU-minutes."]}}